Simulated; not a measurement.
{"reaction": "BiMe3 → BiMe2 + Me", "what": "Loss of Me from trimethylbismuth as a radical, in the gas", "ligands": {"Me": "methyl"}, "about": "Each species is calculated as one uncharged molecule in vacuum, in its lowest form found, whatever its form in a real solid, liquid or vapour. Molecules are chosen to fill series, and some have never been made.", "series": ["Loss of Me from MMe3 as a radical, in the gas", "Loss of X from BiMe2X as a radical, in the gas", "Loss of X from BiX3 as a radical, in the gas", "Loss of Me from BiMeZ2 as a radical, in the gas", "Loss of Me from BiMeₙ as a radical, in the gas"], "method": {"program": "The DFT code, in Gaussian basis sets, with all electrons and scalar relativity (X2C).", "structures": "Shapes, conformers and spins were searched with the learned potential OrbMol-v2. The lowest few of each spin were then relaxed in PBE0-D3(BJ), which also gave the harmonic vibrations. That used x2c-TZVPPall on C and H, and the energies' basis on other atoms.", "energies": "Single points on those structures, each with a search for lower electronic states, in x2c-TZVPPall (quadruple zeta from K on) with added diffuse functions, and with no counterpoise correction. Open shells are unrestricted, and so is a singlet where that lowers it. Each species has the spin that is lowest in ωB97M-V, which is the main method. ωB97M(2) is a double hybrid.", "CCSD(T)": "On restricted Hartree–Fock orbitals, in x2c-TZVPPall, plus MP2's change on going to x2c-QZVPPall with added diffuse functions. Hf to Hg instead have cc-pwCVTZ-PP and cc-pwCVQZ-PP, with core potentials. The valence is correlated, with any shells just under it, and the rest is frozen. It isn't extrapolated to a complete basis.", "thermal_terms": "An ideal gas at 1 bar, of rigid rotors with PBE0-D3(BJ)'s unscaled harmonic vibrations. The entropy of modes under about 100 cm⁻¹ is damped by Grimme's formula. Only one conformer counts, so entropies and free energies of floppy molecules are rough. All the methods share these terms, and the spin–orbit shift.", "charges_and_bond_orders": "Intrinsic charges and spin populations come from the DFT code's own form of intrinsic atomic orbitals, and bond orders are Wiberg–Mayer indices in similar orbitals.", "spin_orbit_coupling": "Its shift is that of self-consistent two-component PBE0, in a triple-zeta basis with spin–orbit core potentials on heavy atoms. A light degenerate radical has its first-order lowering instead, and a free F, Cl or Br atom has its hydride's shift plus that lowering (an atom's from the DFT code's built-in PBE atom)."}, "check_against_measurements": "This reaction counts as unchecked, as the check had too few cases like it. On 36 measured main-group bond enthalpies (nearly all to H, halogens or alkyls, and none of them to Ga or In), ωB97M-V is off by a mean of 10 kJ/mol (3.1%), and passes the marks that were set beforehand.", "check_of_the_search": "Of 139 random reactions that were searched again, with 2.5 times the effort and other random starts, 0 of 263 species and 2 of 32 saddles came out over 4 kJ/mol lower. The largest fall in a barrier was 41 kJ/mol (13%). The reaction enthalpies moved by a mean of 0.1 kJ/mol (0.04%). That leaves out 1 whose repeat hadn't ended.", "products_less_reactants": {"enthalpy_at_298_K_kJ_per_mol": {"ωB97M-V": 213.4, "PBE0-D3(BJ)": 211.0, "r²SCAN-D4": 195.4, "ωB97M(2)": 219.3, "CCSD(T)": 214.6}, "agreement": "The 5 values agree on its sign. They span 24 kJ/mol, or 11% of ωB97M-V's.", "its_parts_kJ_per_mol": {"ωB97M-V electronic energy": 235.4, "spin–orbit shift": -8.7, "PBE0-D3(BJ) zero-point energy": -17.5, "heating to 298 K": 4.2}, "PBE0-D3(BJ)_entropy_at_298_K_J_per_mol_K": 158, "ωB97M-V_Gibbs_energy_at_1_bar_kJ_per_mol": {"298 K": 166, "500 K": 134, "700 K": 101}, "D3(BJ)_dispersion's_part_of_PBE0's_value_kJ_per_mol": 8.2}, "the_broken_bond_in_PBE0-D3(BJ)": {"ligand": "Me", "distances_Å": {"Bi–C": 2.251}, "bond_order": 0.95, "relaxed_force_constant_N_per_m": 183, "ligand's_intrinsic_charge_e": -0.24, "ligand's_Bader_charge_e": -0.32, "electronic_energy_to_part_the_unrelaxed_fragments_kJ_per_mol": 262, "their_relaxation_afterwards_kJ_per_mol": {"the rest": -1, "the ligand": -28}}, "ceilings_on_the_rate": {"method": "A rough ceiling, as no path was searched: the equilibrium constant, times the rate at which the two products would rejoin if every collision of hard spheres 5 Å across did so, and at most kT/h. A barrier to rejoining, a change of spin or the need to line up makes the real rate lower, perhaps by powers of ten. It's the forward rate alone, in the high-pressure limit, so a small molecule at a reactor's pressure can be far slower, and a surface far faster. The rates aren't checked against measurements, and an error of 10 kJ/mol changes one 8-fold at 300 °C. The methods share their entropies, whose error can be tenfold too, and isn't in the spread.", "200 °C": {"log10_of_the_rate_per_s": {"ωB97M-V": -5.2, "PBE0-D3(BJ)": -5.0, "r²SCAN-D4": -3.2, "ωB97M(2)": -5.9, "CCSD(T)": -5.4}, "spread_across_methods_in_powers_of_ten": 2.6, "in_ωB97M-V": {"set_by": "the products' parting", "ΔH_kJ_per_mol": 213, "log10_of_the_prefactor_of_exp(−ΔH/RT)_per_s": 18.3}}, "300 °C": {"log10_of_the_rate_per_s": {"ωB97M-V": -1.1, "PBE0-D3(BJ)": -0.9, "r²SCAN-D4": 0.5, "ωB97M(2)": -1.7, "CCSD(T)": -1.2}, "spread_across_methods_in_powers_of_ten": 2.2, "in_ωB97M-V": {"set_by": "the products' parting", "ΔH_kJ_per_mol": 213, "log10_of_the_prefactor_of_exp(−ΔH/RT)_per_s": 18.2}}, "400 °C": {"log10_of_the_rate_per_s": {"ωB97M-V": 1.7, "PBE0-D3(BJ)": 1.9, "r²SCAN-D4": 3.1, "ωB97M(2)": 1.3, "CCSD(T)": 1.6}, "spread_across_methods_in_powers_of_ten": 1.8, "in_ωB97M-V": {"set_by": "the products' parting", "ΔH_kJ_per_mol": 212, "log10_of_the_prefactor_of_exp(−ΔH/RT)_per_s": 18.1}}}, "species": [{"species": "BiMe3", "name": "trimethylbismuth", "formula": "C3H9Bi", "spin": "singlet", "starts_relaxed": {"by the learned potential": 16, "by DFT, until clearly higher": 1}, "in_PBE0-D3(BJ)": {"bonds_to_the_centre": [{"ligand": "Me", "count": 3, "distances_Å": {"Bi–C": 2.25}, "bond_order": 0.95, "relaxed_force_constant_N_per_m": 184, "ligand's_intrinsic_charge_e": -0.24}], "angles_degrees": {"C–Bi–C": [93]}, "centre's_charge_e": {"intrinsic": 0.73, "Bader": 0.95}, "dipole_moment_D": 0.17, "highest_filled_level_eV": -6.57, "orbital_gap_eV": 6.4, "zero_point_energy_kJ_per_mol": 281.8, "entropy_at_298_K_J_per_mol_K": 369, "strongest_harmonic_infrared_bands_[cm⁻¹,km/mol]": [[480, 63], [793, 44], [1452, 20], [3060, 51], [3165, 46]], "atoms_Å": "Bi 0.000 0.000 0.000; C -1.318 -0.946 1.559; H -0.726 -1.134 2.454; H -1.716 -1.884 1.177; H -2.142 -0.273 1.796; C 0.894 1.454 1.467; H 0.165 2.229 1.701; H 1.780 1.912 1.029; H 1.167 0.918 2.375; C 1.645 -1.505 0.310; H 1.820 -1.622 1.378; H 1.349 -2.460 -0.122; H 2.554 -1.155 -0.178"}}, {"species": "BiMe2", "name": "dimethylbismuth", "formula": "C2H6Bi", "spin": "doublet", "⟨S²⟩_in_ωB97M-V": 0.753, "starts_relaxed": {"by the learned potential": 16, "by DFT, until clearly higher": 1}, "in_PBE0-D3(BJ)": {"bonds_to_the_centre": [{"ligand": "Me", "count": 2, "distances_Å": {"Bi–C": 2.253}, "bond_order": 0.97, "relaxed_force_constant_N_per_m": 180, "ligand's_intrinsic_charge_e": -0.23}], "angles_degrees": {"C–Bi–C": [92]}, "centre's_charge_e": {"intrinsic": 0.46, "Bader": 0.62}, "centre's_intrinsic_spin_population": 1.03, "dipole_moment_D": 0.12, "highest_filled_level_eV": -5.34, "orbital_gap_eV": 3.03, "zero_point_energy_kJ_per_mol": 186.1, "entropy_at_298_K_J_per_mol_K": 333, "strongest_harmonic_infrared_bands_[cm⁻¹,km/mol]": [[478, 44], [803, 18], [1453, 11], [3060, 27], [3169, 14]], "atoms_Å": "Bi 0.000 0.000 0.000; C 0.480 -0.952 -1.985; H -0.381 -0.852 -2.646; H 0.712 -2.006 -1.841; H 1.336 -0.442 -2.425; C -0.292 2.024 -0.948; H -1.078 1.960 -1.699; H 0.639 2.332 -1.423; H -0.571 2.747 -0.183"}}, {"species": "Me", "name": "methyl radical", "formula": "CH3", "smiles": "[CH3]", "spin": "doublet", "⟨S²⟩_in_ωB97M-V": 0.753}], "run_times": ["search over shapes, conformers and spins, with the learned potential OrbMol-v2, 3 runs (4 to 13 atoms): 14 to 44 s each on 4 vCPUs (AMD EPYC).", "PBE0-D3(BJ) relaxations and vibrations, in the DFT code (13 atoms): 54 s on 8 vCPUs (AMD EPYC).", "single points in four functionals, with PBE0's charges and bond orders, in the DFT code (13 atoms): 56 s on 8 vCPUs (AMD EPYC).", "PBE0-D3(BJ) relaxations and vibrations, in the DFT code, 2 runs (4 to 9 atoms): 14 to 160 s each on 4 vCPUs (AMD EPYC, Intel Xeon).", "single points in four functionals, with PBE0's charges and bond orders, in the DFT code, 2 runs (4 to 9 atoms): 15 to 63 s each on 4 vCPUs (AMD EPYC).", "PBE0 single points without and with spin–orbit coupling, in the DFT code, 3 runs (4 to 13 atoms): 3 to 11 s each on 4 vCPUs (AMD EPYC).", "CCSD(T) in a triple-zeta basis, and MP2 in a quadruple-zeta one, in the DFT code, 2 runs (9 to 13 atoms): 38 to 61 s each on 16 vCPUs (AMD EPYC).", "CCSD(T) in a triple-zeta basis, and MP2 in a quadruple-zeta one, in the DFT code (4 atoms): 4 s on 4 vCPUs (AMD EPYC).", "PBE0-D3(BJ) single points of the two unrelaxed fragments, in the DFT code (9 atoms): 5 s on 4 vCPUs (AMD EPYC)."]}